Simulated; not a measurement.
{"formula": "Ba5Co5O13Cl", "space_group": "C2/m", "property": "a calculation that gave no result", "of": {"calculation": "small strains"}, "method": {"name": "small strains, for the crystal as relaxed in r²SCAN+U (U = 2.3 eV on Co)", "program": "The DFT code for the ground state"}, "notes": ["The remaining notes are on the crystal's structure and ground state.", "In our tests on oxides, the gap in r²SCAN with a U missed measured ones by 0.5 eV on average, and was about as often too wide as too narrow.", "r²SCAN+U can choose the wrong magnetic order, or give one to a crystal that really has none.", "With a U, an order of the d orbitals can distort a crystal far more than it really does."], "structure": {"cell": {"a": 9.899, "b": 5.669, "c": 24.381, "beta": 90.15}, "sites": [["Ba", "4i", 0.0012, 0, 0.2431], ["Ba", "4i", 0.3323, 0, 0.4605], ["Ba", "4i", 0.3326, 0, 0.0392], ["Ba", "4i", 0.3335, 0, 0.6282], ["Ba", "4i", 0.3334, 0, 0.8731], ["Co", "2a", 0, 0, 0], ["Co", "2c", 0, 0, 0.5], ["Co", "4i", 0.0015, 0, 0.8975], ["Co", "4i", 0.0015, 0, 0.6022], ["Co", "4i", 0.3329, 0, 0.1755], ["Co", "4i", 0.334, 0, 0.3244], ["Cl", "4i", 0.3341, 0, 0.7496], ["O", "4i", 0.1474, 0, 0.5504], ["O", "4i", 0.1476, 0, 0.95], ["O", "4i", 0.1626, 0, 0.1486], ["O", "4i", 0.1696, 0, 0.3555], ["O", "4i", 0.3263, 0, 0.2525], ["O", "8j", 0.071, 0.2189, 0.0491], ["O", "8j", 0.0705, 0.2186, 0.4509], ["O", "8j", 0.0737, 0.2407, 0.8489], ["O", "8j", 0.0773, 0.2438, 0.6496]], "relaxed_in": "r²SCAN+U (U = 2.3 eV on Co)", "starting_structure": "a measured one from the Crystallography Open Database"}, "ground_state": {"method": "r²SCAN+U", "program": "dft", "energy_above_hull_meV_per_atom": 4, "magnetic_order": "ferrimagnetic", "kind_of_order_is_decided_in_this_method": false}, "notes_on_the_results": {"notes": ["A strained cell's calculation didn't finish.", "The remaining notes are on the crystal's structure and ground state.", "The crystal's relaxation began in space group P6_3/mmc with 48 atoms in the primitive cell, and didn't keep that symmetry.", "The magnetic order is undecided, since a search that included doubled cells couldn't be completed, and an order in one may lie lower. Within the cell too, the lowest states are too close to rank with confidence.", "Against the structure on which the magnetic orders were first compared, the lowest one's relaxation shifts atoms by up to 0.17 Å."]}, "run_times": {"this_calculation": ["r²SCAN+U single point, 9 runs (96 atoms, spin-polarised): from 60 s (6 k-points, light settings) to 19 min (30 k-points) on 16 vCPUs (Intel Xeon), summing to 75 min.", "r²SCAN+U relaxation, 2 runs (96 atoms, 18 k-points, spin-polarised): 19 min (20 steps) and 20 min (10 steps) on 16 vCPUs (Intel Xeon).", "r²SCAN+U search for the lowest filling of the orbitals (96 atoms, 4 k-points, spin-polarised, light settings): 34 min on 16 vCPUs (Intel Xeon).", "r²SCAN+U relaxation in a fixed cell for the elastic constants, 2 runs (96 atoms, 48 k-points, spin-polarised): 56 min (14 steps) and 83 min (11 steps) on 32 vCPUs (Intel Xeon).", "r²SCAN+U relaxation in a fixed cell for the elastic constants, 2 runs (96 atoms, 48 k-points, spin-polarised, 8 steps): 27 to 30 min each on 16 vCPUs (Intel Xeon).", "r²SCAN+U relaxation in a fixed cell for the elastic constants, with its SCF unconverged, 3 runs (96 atoms, 48 k-points, spin-polarised): 52 min to 2.0 h each on 32 vCPUs (Intel Xeon), summing to 3.9 h.", "r²SCAN+U relaxation in a fixed cell for the elastic constants, out of memory, 2 runs (96 atoms, 48 k-points, spin-polarised): 19 to 37 s each on 32 vCPUs (Intel Xeon).", "Together these used 254 vCPU-hours."]}}